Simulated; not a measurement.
{"property": "XPS core-level shifts at a defect", "host": "α-quartz SiO₂", "formula": "SiO2", "space_group": "P3_221", "defect": "an interstitial C", "symbol": "C_i(+2)", "charge": 2, "series": ["Core-level shifts of the host's atoms around an interstitial guest in α-quartz SiO₂"], "method": "Every value is calculated by DFT, and not measured, in the plane-wave PAW program VASP 6.6.1. The cell has 144 sites, on a lattice from r²SCAN in our DFT code, with one mean-value k-point, a cutoff of 410 eV and the PAW files C, O and Si_GW. The start is the lowest state of this charge in an earlier search of many sites, shapes and spins, in r²SCAN and HSE06. Its relaxation is in the meta-GGA r²SCAN, as a closed shell. That state's bonds, charges and core levels are used to choose at most three atoms, within 5.5 Å of the defect. On that structure, r²SCAN, the screened hybrid HSE06 and the GGA PBEsol give each one's binding energy as the difference of two total energies (ΔSCF), without and with a whole core hole. Its electron leaves the cell, the valence electrons relax, and the atoms and the other core electrons are held. The hole has no spin, and there is no spin–orbit coupling. Such an energy holds a constant of the PAW file, so only its shift is given, from a reference in the same supercell. Our own code aligns each cell with the perfect one by its far atoms' core levels, and takes out the potential of a charged defect's images, as Kumagai and Oba's point charges (Phys. Rev. B 89, 195205) in the crystal's calculated static permittivity. Bader charges are from critic2, with the smooth valence density summed in the whole density's basins, so they can differ from all-electron ones. The warm-ups start from neutral atoms' density, which in a charged cell draws a harmless warning from VASP's mixer (BRMIX).", "definitions": "A positive shift is to a higher binding energy. It's that between two peaks of one sample, with one Fermi level, in the limit of few defects. A defect that moves the Fermi level also moves all the peaks together, which isn't counted. A charged defect's own potential is counted, with no screening by free carriers or by a nearby defect of the other sign. The initial-state part is from the Kohn–Sham core level in the ground state, and the screening part is the rest, which is negative where the electrons screen the hole better than at the reference. The final state is the one that an SCF with a closed shell reached, and there are no satellites, widths or intensities. Few atoms lie beside a dilute defect, so a shift doesn't show that its peak could be seen. A small v is a vacancy.", "lab_check": "This method missed its lab check, whose mark was a mean miss of 25%. On 36 shifts of a host's atom with one or two known bonds changed, r²SCAN's mean miss was 0.63 eV, or 56% of the measured shifts' mean size (59% in HSE06 and 52% in PBEsol). Of the 34 that were measured at 0.3 eV or more, it gave 33 the right sign and 1 almost no shift, but it gave the smaller shift of Si–H in silicon the wrong sign. All are lines of O, C, Si, Ge or As, so no metal's line was checked, and none was measured at a lone defect in a bulk crystal. They are of the same bond at a surface, at an interface or in a film, where its strain, screening and charge differ. Our shift was too large in 13 of the 14 where our defect was charged (mostly O–H), and too small in 15 of the 22 where it was neutral. On 6 shifts between two forms of a guest, mostly in heavily doped or implanted samples, r²SCAN's mean miss was 2.55 eV (89%), with every sign right. Most of that miss is from two shifts in SiO₂ between forms of opposite charge, which it made about 2.5 times too large.", "known_error": "In our tests in r²SCAN, a cell about twice as large moved 35 shifts at 16 charged defects by a mean 0.02 eV (1.5% of their mean size) and at most 0.08, and 12 shifts at 6 neutral ones by a mean 0.04 eV (6%) and at most 0.15, at a deep defect in silicon. A cutoff of 600 eV with harder PAW files for the light elements moved 20 shifts by a mean 0.01 eV (0.7%). Like atoms' core levels in the perfect cells differ by up to 0.04 eV, and mostly by under 0.01, so a shift of under 0.1 eV means little. Searching 47 defects again, with three times the random moves, found a state that was over 0.1 eV lower at 5 of their 154 stable charges (3%), all in oxides.", "notes": ["In the search for starts, the same atoms had a lower state as another defect, so this one is metastable.", "In our tests on a few gas molecules, the frozen core of this PAW file for Si made Si 2p shifts about 10% larger than all-electron ΔSCF's in PySCF with bonds to F or Cl, and about 20% with bonds to O."], "lines": [{"line": "C 1s", "atom": "C2", "which": "the defect's own C", "neighbours_in_r²SCAN": "2 O at 1.26 to 1.28 Å and 1 Si at 1.88 Å", "Bader_charge_in_r²SCAN_e": 1.11, "against": "the line of C_Si(0) in the same crystal", "no_value": {"r²SCAN": "With the core hole, the far atoms feel about half of the usual charge or less, by a rough test of ours. So unless a filled defect level is only polarised, the valence band may have given the defect much of an electron, leaving a hole spread over the cell, whose energy this cell can't give."}}, {"line": "Si 2p", "atom": "Si1", "which": "part of the defect itself, on no site of Si's own or sharing one", "neighbours_in_r²SCAN": "3 O at 1.56 to 1.78 Å, 1 C at 1.88 Å and 1 Si at 2.46 Å", "Bader_charge_in_r²SCAN_e": 3.09, "against": "the line of Si in the perfect crystal", "shift_eV": {"r²SCAN": 2.73, "HSE06": 2.85, "PBEsol": 2.64}, "agreement_between_methods": "The three methods agree on the sign. They span 0.21 eV, or 8% of their mean size.", "parts_in_r²SCAN_eV": {"initial_state": 3.11, "screening": -0.38}, "alignment_and_images_included_in_r²SCAN_eV": 1.48, "reference_sites_in_r²SCAN": [{"neighbours": "4 O at 1.61 to 1.62 Å", "Bader_charge_e": 3.23}]}, {"line": "O 1s", "atom": "O4", "which": "the O whose bonds the defect changes most, or one of several such, which is on or near a site of its own, 1.3 Å from the nearest part of the defect", "neighbours_in_r²SCAN": "1 C at 1.28 Å and 1 Si at 1.73 Å", "Bader_charge_in_r²SCAN_e": -1.33, "against": "the line of O in the perfect crystal", "shift_eV": {"r²SCAN": 3.76, "HSE06": 3.84, "PBEsol": 3.68}, "agreement_between_methods": "The three methods agree on the sign. They span 0.16 eV, or 4% of their mean size.", "parts_in_r²SCAN_eV": {"initial_state": 4.17, "screening": -0.41}, "alignment_and_images_included_in_r²SCAN_eV": 1.47, "reference_sites_in_r²SCAN": [{"neighbours": "2 Si at 1.61 to 1.62 Å", "Bader_charge_e": -1.62}]}], "structure_in_r²SCAN": {"shape": "One Si lies between the sites, with 3 O at 1.56 to 1.78 Å, 1 C at 1.88 Å and 1 Si at 2.46 Å. One C lies 0.77 Å from a 4-fold site of Si, with 2 O at 1.26 to 1.28 Å and 1 Si at 1.88 Å. Those two atoms are 1.88 Å apart.", "largest_force_eV_per_Å": 0.03, "triplet_above_the_closed_shell_at_this_structure_and_k_point_eV": 4.39, "nearest_and_most_shifted_atoms": {"columns": "atom, x, y and z (Å from the defect's middle), Bader charge (e), and initial-state shift (eV; C 1s, O 1s and Si 2p) from its own site in the perfect crystal, or for one of the defect's own atoms from its reference", "rows": ["Si1 -0.161 -0.188 0.906 +3.09 +3.11", "C2 0.161 0.188 -0.906 +1.11 +0.20", "O3 -0.562 0.470 -1.898 -1.34 +4.36", "O4 1.436 0.116 -0.989 -1.33 +4.17", "O5 0.501 1.066 1.547 -1.60 +2.54", "O6 0.230 -1.757 0.855 -1.57 +2.56", "O7 -1.524 -0.629 1.955 -1.64 +4.29", "Si8 -1.010 -2.325 1.766 +3.20 +2.62", "Si9 -2.249 0.222 -2.154 +3.22 +2.25", "Si10 2.760 0.388 -2.069 +3.23 +2.11", "Si11 -1.992 0.373 3.363 +3.22 +2.33", "O12 -2.971 -0.183 -0.773 -1.61 +2.20", "Si13 1.486 2.351 1.827 +3.23 +1.65", "O14 2.384 1.748 -2.799 -1.61 +1.64", "O15 -0.194 -2.621 -2.621 -1.61 +1.38", "O16 -0.615 0.538 4.126 -1.61 +1.71"]}, "references": {"C_Si(0)": "One C lies on a 4-fold site of Si, with 4 O at 1.39 to 1.40 Å."}, "primitive_cell_Å": ["4.9192 0.0000 0.0000", "-2.4596 4.2602 0.0000", "0.0000 0.0000 5.4160"], "supercell_matrix": [[-2, 1, 0], [-2, -3, 0], [2, 1, 2]], "nearest_image_Å": 13}, "run_times": ["r²SCAN relaxation in VASP, with core levels and a triplet's single point, 2 runs (144 to 145 atoms): 675 to 1,455 s each on 16 vCPUs (AMD EPYC).", "r²SCAN relaxation of the perfect cell in VASP, with core levels and Bader charges (144 atoms): 271 s on 16 vCPUs (Intel Xeon).", "r²SCAN single point in VASP, and its Bader charges in critic2, 3 runs (144 to 145 atoms): 162 to 196 s each on 16 vCPUs (AMD EPYC).", "r²SCAN single points without a core hole and with each, in VASP, from a semilocal warm-up, 4 runs (144 to 145 atoms): 248 to 1,250 s each on 16 vCPUs (AMD EPYC, Intel Xeon).", "HSE06 single point without a core hole, in VASP, from a semilocal warm-up, 2 runs (144 to 145 atoms): 608 to 620 s each on 16 vCPUs (AMD EPYC).", "HSE06 single point with a core hole, in VASP, from a semilocal warm-up, 4 runs (144 to 145 atoms): 813 to 1,044 s each on 16 vCPUs (AMD EPYC, Intel Xeon).", "PBEsol single points without a core hole and with each, in VASP, from a semilocal warm-up, 3 runs (144 to 145 atoms): 152 to 353 s each on 16 vCPUs (AMD EPYC).", "PBEsol single point without a core hole, in VASP, from a semilocal warm-up (144 atoms): 74 s on 16 vCPUs (Intel Xeon)."]}